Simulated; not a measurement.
{"material": "amorphous SiO₂/largely crystalline HfO₂ with an oxide layer of 50% Ce and 50% Gd", "family": "dipole layers between amorphous silica and largely crystalline hafnia", "design": {"dopant": "Ce", "codopant": "Gd", "share": 50}, "added_cations_1e14_per_cm2": {"Ce": 3.63, "Gd": 3.63}, "method": "Learned potentials made this structure. NEP89 quenched the two films, and PET-MAD relaxed them, and then, with every mass set to 25 u, melted the middle of the stack at 5000 K, held it at 3200 K for 4.5 ps, cooled it to 1400 K in 9 ps and then to 100 K, and relaxed it. r²SCAN in VASP at 420 eV (PAW, Γ point, dipole correction) then relaxed it for up to 12 steps, towards 0.12 eV/Å. Atoms tagged 0 stayed where the potentials put them, and those tagged 2 moved as one body. A threshold shift is the vacuum step of a blank, which is the same stack with a layer of HfO₂, less this stack's. The learned potential is poor for open 4f shells, so it melted Y in place of Gd, and only the DFT relaxation tells the two apart. There Gd is trivalent, with its 4f electrons held in the core, so their levels are left out of the gap. Our DFT code has no PAW file of Eu, Gd or Yb with 4f in the core, so VASP calculated these cells. The undoped ones are our DFT code's.", "check_against_measurements": "This method missed its check: for six elements, differences between mean shifts were 0.32 V off, where 0.25 was allowed and predicting no change gives 0.44. That supports a large change's direction, and not its size. The other quantities are unchecked. No measured shift was compared for Ce. Measured with Gd alone, in other stacks: about −0.35 V from a cap of unknown dose, though +0.11 V without the gate's silicon overlayer (Caraveo-Frescas et al., Applied Physics Letters, 2012).", "limits": "There is no silicon channel, gate metal or fixed charge, and the layer was put at the interface by hand. The potentials have no explicit long-range electrostatics. PET-MAD's energies favour large dipoles more than r²SCAN's do, so it probably exaggerates differences between layers. The slab's free faces can set its gap. The melt's height is fixed by an assumed volume for each oxide, which the added thickness mostly repeats.", "note": "This is one small glass. Its step scatters from glass to glass by 0.6 to 1.2 V, depending on the layer, so only the mean of many is a prediction. A state's shares are of its weight inside VASP's PAW spheres, and another division would give other shares.", "zero_of_the_shifts": "The blank only adds HfO₂ to HfO₂, which should shift nothing, yet its vacuum step lies 0.26 ± 0.05 V from that of the stack with no layer, for an unknown cause. So the zero of these shifts is unsure by about that much, and those from the blank were mostly more negative than the measured ones.", "threshold_shift_of_all_cells_V": {"mean": -0.372, "standard_error": 0.061, "cells": 125, "mean_from_the_stack_with_no_layer": -0.116}, "r2SCAN": {"vacuum_step_hafnia_less_silica_eV": -1.192, "slab_gap_eV": 1.265, "highest_filled_state_shares": {"Si": 0.0, "O": 0.94, "Hf": 0.06, "Ce": 0.0, "Gd": 0.0}, "lowest_empty_state_shares": {"Si": 0.0, "O": 0.01, "Hf": 0.0, "Ce": 0.99, "Gd": 0.0}, "threshold_shift_V": -0.725, "largest_force_left_eV_per_angstrom": 0.377, "dopants": {"Ce": {"effective_coordination_number": 4.89, "oxygen_bond_angstrom": 2.225, "share_of_its_oxygens_on_Si": 0.16, "share_of_its_oxygens_on_Hf": 0.74}, "Gd": {"effective_coordination_number": 5.18, "oxygen_bond_angstrom": 2.28, "share_of_its_oxygens_on_Si": 0.71, "share_of_its_oxygens_on_Hf": 0.35}}, "Si_O_Si_bridges": 41, "oxygens_on_one_Si": 14, "O_O_bonds": 0}, "structure_from_the_learned_potentials": {"cell_angstrom": [10.5, 10.5, 29.0], "elements": "Si Si O O Si O Si O O O O O Si O O O Si O O O O Si O O Si O O O O O Si O O O O O O Si O O Si O O O Si O O O O O O Si O Si O O O Si O Si Si O Si Si Si Si Si O Si O Si O O O O Hf O Hf O O Hf O O Hf Hf Hf O Hf Hf O Hf O O O O O O O O Hf Hf O O O Hf Hf O Hf O O O O O Hf O O Hf Hf O O O Hf O O O O O Hf O O O Hf Hf O O O O Hf Hf Hf O O O O O Ce O Gd Ce Gd Ce O O Ce Gd O O O O Gd O O O O O O", "tags": "1110110010101001010011110011100110001110111001110010000001111010000001102221222211111211211112222121222122122211211222111121112111222122112121211111111111111111111111", "positions_angstrom": [[9.836, 9.711, 10.173], [8.298, 3.921, 12.393], [9.509, 8.181, 9.607], [8.092, 8.083, 7.649], [0.084, 2.148, 8.912], [6.268, 0.572, 12.088], [3.524, 4.917, 7.674], [3.116, 3.634, 6.73], [0.542, 9.414, 11.205], [4.098, 6.416, 5.182], [4.23, 5.28, 11.858], [0.769, 2.7, 5.753], [0.877, 8.363, 12.415], [2.774, 8.664, 6.152], [2.64, 6.227, 7.315], [7.576, 1.692, 9.683], [5.498, 5.743, 5.815], [0.174, 2.859, 10.427], [1.29, 6.825, 5.226], [4.812, 10.078, 5.746], [5.562, 9.416, 9.845], [4.492, 5.393, 10.276], [0.064, 8.816, 13.807], [3.482, 0.173, 10.779], [6.309, 0.128, 5.94], [5.06, 5.32, 7.321], [5.356, 8.151, 12.248], [4.509, 6.997, 9.943], [3.431, 4.671, 9.281], [6.863, 2.955, 7.384], [2.055, 2.389, 6.709], [5.113, 1.563, 9.147], [2.597, 0.808, 14.171], [10.346, 6.828, 7.568], [1.585, 2.335, 8.268], [8.13, 5.674, 8.662], [0.108, 1.278, 12.566], [7.533, 0.999, 11.183], [4.293, 2.209, 12.948], [6.619, 6.899, 5.758], [0.39, 2.751, 12.064], [10.218, 0.529, 9.164], [6.993, 7.112, 10.561], [3.594, 10.123, 8.181], [2.75, 7.057, 5.921], [9.89, 3.882, 12.836], [5.96, 4.743, 9.964], [3.836, 2.249, 17.549], [6.418, 1.572, 5.181], [9.166, 7.465, 5.327], [7.98, 2.345, 12.08], [3.431, 10.082, 6.575], [10.021, 4.987, 5.816], [7.791, 7.989, 6.041], [2.642, 0.963, 6.211], [6.151, 4.342, 5.207], [6.517, 0.387, 7.526], [5.602, 8.006, 10.634], [8.552, 10.252, 11.035], [4.415, 0.105, 9.495], [2.937, 2.379, 13.741], [9.66, 3.036, 7.736], [7.317, 5.588, 10.06], [9.029, 7.041, 8.488], [10.364, 6.546, 5.957], [6.956, 3.012, 5.75], [6.589, 1.735, 8.411], [8.534, 3.008, 5.354], [9.867, 3.431, 6.162], [8.292, 4.901, 11.127], [4.033, 3.491, 16.477], [7.341, 9.453, 5.488], [5.953, 7.495, 23.813], [8.346, 9.244, 21.805], [3.146, 0.494, 23.76], [3.653, 10.475, 16.192], [5.624, 2.244, 22.002], [9.762, 0.491, 22.291], [5.953, 0.495, 23.813], [3.096, 9.245, 21.803], [7.157, 4.778, 16.52], [0.54, 6.821, 12.089], [9.378, 4.258, 20.036], [0.525, 0.132, 18.408], [0.039, 4.406, 15.396], [7.097, 9.244, 23.39], [4.398, 7.423, 20.19], [3.24, 2.215, 19.556], [4.511, 7.494, 22.286], [1.694, 0.16, 16.754], [0.421, 7.256, 18.649], [0.987, 7.46, 16.707], [7.355, 8.731, 16.33], [5.624, 5.744, 22.001], [3.095, 2.245, 21.804], [0.704, 0.491, 23.816], [3.095, 5.748, 21.804], [9.735, 9.01, 18.166], [8.394, 3.995, 23.765], [9.946, 3.147, 18.477], [1.849, 5.741, 23.391], [5.953, 3.995, 23.814], [0.374, 9.243, 22.003], [1.868, 3.244, 12.725], [7.098, 5.744, 23.391], [1.848, 2.242, 23.391], [7.11, 4.344, 13.422], [7.098, 2.243, 23.391], [0.703, 3.992, 23.819], [3.144, 3.994, 23.759], [7.163, 10.402, 18.604], [8.201, 3.375, 17.495], [8.345, 2.245, 21.806], [8.135, 5.948, 19.621], [1.319, 1.991, 19.137], [3.145, 7.495, 23.762], [9.761, 7.492, 22.291], [4.512, 3.995, 22.287], [9.665, 1.316, 17.61], [9.199, 6.347, 17.962], [4.061, 0.515, 20.139], [3.554, 5.749, 19.303], [0.373, 5.742, 22.004], [3.805, 6.143, 14.377], [6.564, 5.535, 18.297], [0.397, 2.525, 15.048], [0.373, 2.242, 22.006], [3.542, 9.118, 19.571], [7.112, 7.749, 19.461], [5.337, 0.639, 15.289], [0.705, 7.492, 23.816], [1.85, 9.241, 23.39], [9.761, 3.992, 22.292], [3.67, 7.254, 17.864], [8.394, 7.494, 23.765], [8.394, 0.493, 23.763], [1.355, 5.722, 14.82], [8.408, 9.341, 19.702], [4.513, 0.496, 22.288], [2.842, 6.806, 15.999], [5.623, 9.245, 22.0], [1.668, 5.899, 19.358], [8.345, 5.746, 21.806], [3.543, 4.891, 17.176], [3.606, 8.633, 15.516], [5.952, 7.843, 17.496], [4.154, 3.936, 20.01], [2.274, 5.84, 12.798], [9.401, 7.865, 15.781], [5.678, 6.25, 13.512], [0.223, 0.544, 14.611], [9.792, 0.281, 20.152], [3.126, 3.225, 15.134], [7.594, 0.735, 16.702], [6.263, 2.102, 13.809], [8.814, 5.426, 15.419], [8.085, 1.611, 14.974], [0.473, 4.26, 17.283], [6.203, 6.42, 15.708], [4.054, 10.053, 12.665], [9.39, 9.916, 15.807], [9.578, 7.451, 20.225], [4.452, 9.752, 17.89], [5.608, 3.548, 15.957], [2.485, 8.371, 12.722], [1.639, 8.973, 19.206]]}, "structure_after_r2SCAN": {"cell_angstrom": [10.5, 10.5, 29.0], "elements": "Si Si O O Si O Si O O O O O Si O O O Si O O O O Si O O Si O O O O O Si O O O O O O Si O O Si O O O Si O O O O O O Si O Si O O O Si O Si Si O Si Si Si Si Si O Si O Si O O O O Hf O Hf O O Hf O O Hf Hf Hf O Hf Hf O Hf O O O O O O O O Hf Hf O O O Hf Hf O Hf O O O O O Hf O O Hf Hf O O O Hf O O O O O Hf O O O Hf Hf O O O O Hf Hf Hf O O O O O Ce O Gd Ce Gd Ce O O Ce Gd O O O O Gd O O O O O O", "tags": "1110110010101001010011110011100110001110111001110010000001111010000001102221222211111211211112222121222122122211211222111121112111222122112121211111111111111111111111", "positions_angstrom": [[9.851, 9.724, 10.12], [8.312, 3.939, 12.366], [9.498, 8.188, 9.597], [8.092, 8.083, 7.649], [0.075, 2.156, 8.88], [6.295, 0.567, 12.021], [3.524, 4.917, 7.674], [3.116, 3.634, 6.73], [0.591, 9.439, 11.111], [4.098, 6.416, 5.182], [4.239, 5.242, 11.809], [0.769, 2.7, 5.753], [0.842, 8.348, 12.295], [2.774, 8.664, 6.152], [2.64, 6.227, 7.315], [7.611, 1.678, 9.644], [5.498, 5.743, 5.815], [0.132, 2.907, 10.366], [1.29, 6.825, 5.226], [4.812, 10.078, 5.746], [5.578, 9.407, 9.768], [4.501, 5.362, 10.233], [0.015, 8.81, 13.674], [3.489, 0.121, 10.767], [6.309, 0.128, 5.94], [5.06, 5.32, 7.321], [5.324, 8.165, 12.166], [4.507, 6.967, 9.884], [3.415, 4.646, 9.271], [6.863, 2.955, 7.384], [2.055, 2.389, 6.709], [5.122, 1.564, 9.158], [2.576, 0.888, 14.084], [10.346, 6.828, 7.568], [1.585, 2.335, 8.268], [8.13, 5.674, 8.662], [0.106, 1.289, 12.456], [7.568, 0.999, 11.143], [4.257, 2.218, 12.758], [6.619, 6.899, 5.758], [0.373, 2.77, 11.982], [10.213, 0.54, 9.115], [6.965, 7.103, 10.544], [3.594, 10.123, 8.181], [2.75, 7.057, 5.921], [9.901, 3.901, 12.789], [5.97, 4.713, 9.931], [3.813, 2.261, 17.327], [6.418, 1.572, 5.181], [9.166, 7.465, 5.327], [7.985, 2.384, 12.001], [3.431, 10.082, 6.575], [10.021, 4.987, 5.816], [7.791, 7.989, 6.041], [2.642, 0.963, 6.211], [6.151, 4.342, 5.207], [6.517, 0.387, 7.526], [5.581, 8.008, 10.558], [8.59, 10.256, 11.02], [4.421, 0.102, 9.484], [2.929, 2.431, 13.588], [9.66, 3.036, 7.736], [7.309, 5.586, 10.043], [9.029, 7.041, 8.488], [10.364, 6.546, 5.957], [6.956, 3.012, 5.75], [6.589, 1.735, 8.411], [8.534, 3.008, 5.354], [9.867, 3.431, 6.162], [8.283, 4.95, 11.135], [4.034, 3.555, 16.314], [7.341, 9.453, 5.488], [5.958, 7.61, 23.552], [8.35, 9.359, 21.545], [3.15, 0.609, 23.5], [3.63, 10.606, 16.055], [5.628, 2.36, 21.741], [9.767, 0.606, 22.03], [5.957, 0.61, 23.552], [3.1, 9.361, 21.543], [7.16, 4.877, 16.255], [0.467, 6.828, 11.924], [9.384, 4.348, 19.773], [0.492, 0.246, 18.23], [-0.012, 4.478, 15.319], [7.101, 9.359, 23.13], [4.397, 7.541, 19.908], [3.233, 2.324, 19.348], [4.516, 7.61, 22.026], [1.664, 0.271, 16.586], [0.427, 7.426, 18.418], [0.962, 7.634, 16.482], [7.31, 8.817, 16.125], [5.628, 5.859, 21.74], [3.1, 2.361, 21.543], [0.708, 0.606, 23.556], [3.1, 5.863, 21.543], [9.711, 9.144, 17.96], [8.398, 4.11, 23.504], [10.029, 3.236, 18.259], [1.853, 5.857, 23.13], [5.957, 4.111, 23.554], [0.378, 9.358, 21.742], [1.859, 3.27, 12.576], [7.102, 5.859, 23.131], [1.853, 2.357, 23.13], [7.15, 4.348, 13.435], [7.102, 2.358, 23.131], [0.708, 4.108, 23.558], [3.148, 4.109, 23.499], [7.125, 10.48, 18.436], [8.471, 3.622, 17.037], [8.349, 2.361, 21.546], [8.198, 6.034, 19.367], [1.319, 2.084, 18.929], [3.149, 7.61, 23.502], [9.765, 7.607, 22.031], [4.516, 4.11, 22.026], [9.644, 1.415, 17.406], [9.24, 6.495, 17.712], [4.067, 0.634, 19.893], [3.522, 5.842, 19.069], [0.377, 5.857, 21.744], [3.777, 6.21, 14.253], [6.647, 5.587, 18.059], [0.462, 2.64, 14.908], [0.377, 2.358, 21.746], [3.526, 9.248, 19.379], [7.136, 7.813, 19.254], [5.326, 0.682, 15.147], [0.709, 7.607, 23.555], [1.854, 9.356, 23.13], [9.765, 4.107, 22.031], [3.709, 7.302, 17.571], [8.398, 7.61, 23.505], [8.399, 0.608, 23.503], [1.293, 5.773, 14.708], [8.397, 9.433, 19.484], [4.517, 0.611, 22.028], [2.794, 6.985, 15.777], [5.628, 9.36, 21.74], [1.655, 6.058, 19.105], [8.349, 5.862, 21.546], [3.556, 4.914, 17.065], [3.507, 8.802, 15.27], [5.954, 7.908, 17.351], [4.123, 4.046, 19.783], [2.209, 5.813, 12.669], [9.4, 7.898, 15.508], [5.669, 6.261, 13.365], [0.214, 0.639, 14.523], [9.774, 0.392, 19.926], [3.179, 3.327, 14.935], [7.584, 0.696, 16.481], [6.218, 2.147, 13.67], [8.827, 5.66, 15.165], [8.125, 1.625, 14.788], [0.612, 4.359, 17.146], [6.218, 6.531, 15.535], [4.031, 10.012, 12.684], [9.367, 9.958, 15.622], [9.596, 7.558, 19.984], [4.437, 9.8, 17.677], [5.62, 3.611, 15.825], [2.435, 8.3, 12.659], [1.644, 9.103, 18.966]]}, "run_times": ["melt and quench of 2 cells with the learned potential PET-MAD, 64 runs (166 atoms): 2,301 to 6,951 s each on 4 vCPUs (AMD EPYC, Intel Xeon).", "r²SCAN relaxation in VASP, 128 runs (166 atoms): 1,410 to 22,341 s each on 16 vCPUs (AMD EPYC, Intel Xeon).", "HSE06 single point in VASP, 4 runs (166 atoms): 1,555 to 2,785 s each on 16 vCPUs (AMD EPYC, Intel Xeon)."]}